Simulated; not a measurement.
{"formula": "AgZnRuF6", "space_group": "P-31c", "property": "magnetic ordering temperature, exchange couplings and magnons", "method": {"name": "r²SCAN fit to collinear orders' energies, with a classical Monte Carlo", "program": "The DFT code and UppASD 6.0.2", "known_error": "On insulators in our tests, it came within a quarter of the measured ordering temperature for 8 of 17, and was mostly too high."}, "notes": ["These values belong to the calculated collinear order, which may well not be the real one, and another order would have others.", "The couplings are from the energies of collinear orders, with the relaxed crystal held. 10 runs were made, in cells of up to 36 atoms. The k-meshes have 40 to 75 points.", "The Curie–Weiss temperature is much rougher than an ordering temperature, and can have the wrong sign where couplings compete.", "With the same couplings, quantum spins S would have mean-field and Curie–Weiss temperatures (S + 1)/S times as large as these classical ones.", "The remaining notes are on the crystal's structure and ground state.", "r²SCAN can choose the wrong magnetic order, or give one to a crystal that really has none."], "caution": "Some of these results are doubtful; see the notes after them.", "structure": {"cell": {"a": 5.374, "c": 10.236}, "sites": [["Ag", "2b", 0, 0, 0], ["Zn", "2c", "1/3", "2/3", 0.25], ["Ru", "2d", "2/3", "1/3", 0.25], ["F", "12i", 0.0048, 0.3593, 0.6473]], "relaxed_in": "r²SCAN", "starting_structure": "a calculated one from the Alexandria database"}, "values": {"neel_temperature_K": null}, "ground_state": {"method": "r²SCAN", "program": "dft", "energy_above_hull_meV_per_atom": 54, "magnetic_order": "antiferromagnetic", "kind_of_order_is_decided_in_this_method": false}, "notes_on_the_results": {"notes": ["Those differ slightly, which adds to the error of any difference between the runs, and can by itself fail a check.", "The fit is too poor for any of the figures below to be given as a value. Such a misfit comes from couplings of more than two spins, from orbitals that are filled differently in different orders, or from longer couplings than could be fitted.", "They are fitted to E = −Σ J e·e over pairs of unit vectors, so a positive J favours parallel spins. There are 3 couplings, out to 8.0 Å, which take in those of longer bonds. Of the couplings, 2 are too small to tell from none, and taken as none. The fit misses the energies by 21 meV per spin, where those energies span 73 meV per spin. The spins are Ru 1.0 μB, by the orders' net moments.", "The chief couplings in meV, each with the first atom's number of such neighbours: Ru–Ru −7.23 (6 at 5.37 Å).", "All of one atom's couplings add up to: Ru −43.4 meV.", "Cooled in UppASD, the model ends in a spiral or canted state, 33 meV per spin below this order. In that state the Ru–Ru pairs at 5.37 Å that are parallel in this order have a mean cosine of −0.50. The gain is under twice what the fit misses its own energies by, so it doesn't show which state is really lower.", "In a classical Monte Carlo (UppASD) the cooled state orders at 27 K, against 84 K in mean field. That state isn't the collinear order that was calculated. In one direction its order has next to no stiffness, since its layers or chains are hardly coupled or since couplings cancel, and a lone layer or chain of such spins never quite orders. So the Monte Carlo's figure is only an estimate: the temperature at which the order spreads across the finite sample that was simulated, or across one of its layers. Whether and where the real crystal orders would depend on its anisotropy and on quantum fluctuations, which are left out. The Curie–Weiss temperature is −168 K for these classical spins.", "The remaining notes are on the crystal's structure and ground state.", "The magnetic order is undecided, since the states that were compared may fill their orbitals differently.", "Without a U, the gap in r²SCAN of a compound with moments on an open d shell can be several times too narrow.", "The ground state leaves out spin–orbit coupling, which is strong on Ru, and can change or remove the moments, and with them the order and any gap."]}, "run_times": {"this_property": ["r²SCAN single point, 2 runs (18 atoms, 75 k-points, spin-polarised): 31 s to 1.8 min each on 4 vCPUs (AMD EPYC).", "r²SCAN single point, 2 runs (36 atoms, 48 k-points, spin-polarised): 25 to 28 s each on 16 vCPUs (AMD EPYC).", "r²SCAN single point, 6 runs (36 atoms, spin-polarised): from 14 s to 1.7 min (both of those: 54 k-points) on 16 vCPUs (AMD EPYC), summing to 4.2 min.", "UppASD, classical Heisenberg Monte Carlo temperature scan with the model's ground state (2 spins and 6 couplings per cell, supercells of some thousands of spins): 99 s on 16 vCPUs (AMD EPYC).", "Together these used 2.0 vCPU-hours."]}}